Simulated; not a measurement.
{"material": "amorphous SiO₂/largely crystalline HfO₂ with an oxide layer of Ge, at 10.9×10¹⁴ cations/cm²", "family": "thinner and thicker dipole layers between amorphous silica and largely crystalline hafnia", "design": {"dopant": "Ge", "codopant": null, "share": 50, "cations": 12}, "added_cations_1e14_per_cm2": {"Ge": 10.88}, "method": "Learned potentials made this structure. NEP89 quenched the two films, and PET-MAD relaxed them, and then, with every mass set to 25 u, melted the middle of the stack at 5000 K, held it at 3200 K for 4.5 ps, cooled it to 1400 K in 9 ps and then to 100 K, and relaxed it. r²SCAN at 500 eV (PAW, Γ point, dipole correction) then relaxed it for up to 12 steps, towards 0.12 eV/Å. Atoms tagged 0 stayed where the potentials put them, and those tagged 2 moved as one body. The undoped stacks' and crystalline oxides' values were calculated beforehand in the DFT code, with the same PAW files. A threshold shift is the vacuum step of a blank, which is the same stack with a layer of HfO₂, less this stack's. The blank's layer has as many cations as this one. What HSE06 adds to the blank is taken from a blank with eight. No cell was tested for whether bonds still join the silica to the hafnia.", "check_against_measurements": "At this dose the method failed its check. With La, Al and Y, mean shifts from the blank were 0.37 V off, where predicting no shift gives 0.29, though the three came out in the measured order. From the stack with no layer, which wasn't the check's zero, they were 0.20 V off. The measured values were interpolated or scaled from other doses, and the other elements and quantities are unchecked at this one. No measured shift was compared for Ge.", "limits": "There is no silicon channel, gate metal or fixed charge, and the layer was put at the interface by hand. The potentials have no explicit long-range electrostatics. PET-MAD's energies favour large dipoles more than r²SCAN's do, so it probably exaggerates differences between layers. The slab's free faces can set its gap. The melt's height is fixed by an assumed volume for each oxide, which the added thickness mostly repeats.", "note": "This is one small glass. Its step scatters from glass to glass by 0.6 to 1.2 V, depending on the layer, so only the mean of many is a prediction. A state's shares are as the DFT code divides it among the atoms, and another division would give other shares.", "zero_of_the_shifts": "The blank only adds HfO₂ to HfO₂, which should shift nothing, yet its vacuum step lies 0.41 ± 0.05 V from that of the stack with no layer, for an unknown cause. So the zero of these shifts is unsure by about that much, and those from the blank were mostly more negative than the measured ones. This layer's mean shift is negative from the blank and positive from the stack with no layer, so the calculation doesn't show which way it moves a threshold.", "threshold_shift_of_all_cells_V": {"mean": -0.323, "standard_error": 0.074, "cells": 127, "mean_from_the_stack_with_no_layer": 0.088}, "r2SCAN": {"vacuum_step_hafnia_less_silica_eV": -1.833, "slab_gap_eV": 4.145, "highest_filled_state_shares": {"Si": 0.0, "O": 0.94, "Hf": 0.05, "Ge": 0.0}, "lowest_empty_state_shares": {"Si": 0.01, "O": 0.58, "Hf": 0.14, "Ge": 0.27}, "threshold_shift_V": 0.11, "largest_force_left_eV_per_angstrom": 0.083, "dopants": {"Ge": {"effective_coordination_number": 4.19, "oxygen_bond_angstrom": 1.778, "share_of_its_oxygens_on_Si": 0.27, "share_of_its_oxygens_on_Hf": 0.56}}, "Si_O_Si_bridges": 42, "oxygens_on_one_Si": 12, "O_O_bonds": 0}, "structure_from_the_learned_potentials": {"cell_angstrom": [10.5, 10.5, 30.0], "elements": "Si Si O O Si O O Si O Si Si Si O O O O Si Si O O O O Si O O O O O Si O Si O O O O O Si O Si O Si O O O O O O O O O Si O Si Si Si Si O Si O O O O O Si Si O O O O O O Si O O O O O O Hf O O O O O Hf O O Hf O Hf O O Hf O O O Hf Hf O Hf Hf O O Hf O O O O Hf Hf O Hf Hf Hf O O O O Hf O O O O O O O Hf O Hf Hf O O Hf O O O O Hf Hf Hf O Hf O O O Ge O O Ge O Ge O O Ge O Ge O Ge O Ge O O Ge O Ge O Ge O O O O O Ge O O O Ge O O O", "tags": "100111101110010111010010101001011010100111000111111010001110000100111010112212212112222221111121121222211212222121211112221111112122212121211122111111111111111111111111111111111111", "positions_angstrom": [[9.082, 8.508, 13.151], [10.06, 7.42, 6.101], [2.42, 7.739, 7.24], [3.862, 8.424, 9.628], [10.174, 9.381, 17.755], [0.768, 3.384, 9.386], [6.389, 3.875, 10.291], [6.4, 3.985, 6.648], [5.463, 0.006, 10.389], [2.012, 10.341, 12.019], [8.833, 0.989, 11.888], [7.18, 6.887, 5.795], [9.618, 8.591, 7.153], [3.6, 10.261, 12.263], [2.889, 2.609, 8.164], [0.825, 9.133, 9.26], [10.129, 3.315, 10.532], [7.667, 4.327, 9.427], [6.654, 5.325, 5.705], [10.179, 7.175, 10.232], [2.307, 5.9, 5.444], [6.117, 7.909, 5.064], [5.051, 4.626, 10.717], [0.992, 3.598, 6.638], [3.892, 3.945, 9.872], [8.722, 7.001, 5.235], [8.82, 7.125, 12.3], [6.251, 1.048, 8.211], [8.091, 9.01, 7.518], [4.813, 4.56, 12.302], [3.432, 8.661, 8.09], [1.844, 0.604, 10.556], [6.534, 3.505, 14.747], [0.709, 1.144, 8.085], [8.778, 3.222, 9.67], [4.889, 4.062, 7.217], [9.272, 6.158, 11.058], [2.571, 5.163, 7.918], [4.986, 8.916, 5.689], [2.139, 6.82, 10.311], [1.539, 0.071, 9.024], [1.329, 8.863, 11.777], [0.806, 8.001, 5.197], [0.138, 6.085, 6.862], [6.625, 2.439, 6.066], [7.902, 8.538, 14.293], [7.831, 0.926, 10.619], [10.034, 4.729, 11.398], [10.1, 1.952, 11.451], [8.066, 5.774, 10.043], [3.702, 7.164, 10.606], [2.778, 10.134, 8.082], [1.016, 8.009, 10.408], [1.266, 2.675, 7.972], [3.678, 4.028, 8.284], [6.469, 0.862, 6.587], [4.927, 6.173, 10.203], [5.138, 0.103, 11.971], [9.198, 9.925, 12.33], [7.447, 4.266, 7.847], [7.717, 10.283, 6.53], [4.834, 8.659, 7.296], [3.55, 8.438, 5.003], [6.814, 0.258, 9.543], [1.484, 5.181, 6.692], [7.299, 7.582, 7.28], [3.575, 4.351, 16.552], [7.681, 9.477, 9.01], [8.192, 1.79, 13.148], [5.354, 0.035, 5.662], [3.816, 7.338, 12.213], [2.321, 7.546, 5.625], [5.88, 8.877, 17.813], [10.37, 4.318, 21.093], [3.676, 4.353, 24.946], [6.121, 7.847, 24.994], [0.061, 0.629, 21.183], [6.441, 6.095, 23.182], [7.558, 0.847, 23.462], [7.647, 5.568, 19.278], [3.72, 6.092, 22.986], [10.297, 7.681, 21.342], [2.393, 8.025, 21.193], [8.975, 9.595, 22.985], [7.558, 4.346, 23.468], [8.929, 7.847, 24.943], [3.675, 0.848, 24.937], [2.309, 7.844, 23.464], [6.116, 0.843, 24.987], [7.178, 4.633, 16.223], [3.099, 1.017, 21.187], [10.44, 6.12, 19.385], [9.428, 9.574, 20.981], [0.769, 4.137, 17.621], [8.922, 0.849, 24.938], [9.026, 3.678, 16.618], [1.272, 4.43, 19.58], [10.223, 6.095, 24.571], [0.256, 8.873, 19.227], [2.309, 4.346, 23.468], [4.974, 9.593, 24.565], [6.44, 2.597, 23.18], [1.195, 9.596, 23.184], [10.184, 2.266, 17.67], [5.97, 6.664, 13.69], [6.12, 4.342, 24.997], [3.026, 9.596, 18.786], [8.968, 2.6, 22.986], [4.972, 6.094, 24.573], [2.306, 0.847, 23.466], [3.719, 2.603, 22.987], [8.988, 5.936, 20.847], [7.561, 7.845, 23.467], [4.016, 2.827, 20.911], [1.19, 6.094, 23.177], [2.352, 6.296, 19.457], [0.6, 2.488, 19.456], [3.292, 3.416, 19.087], [9.602, 2.38, 20.974], [8.927, 4.353, 24.943], [3.722, 9.593, 22.981], [1.189, 2.596, 23.176], [3.154, 10.346, 15.818], [5.561, 10.164, 20.113], [5.207, 4.691, 20.728], [2.646, 4.363, 21.31], [7.143, 0.9, 19.423], [7.723, 7.65, 21.277], [10.222, 9.594, 24.573], [3.964, 6.273, 20.713], [0.871, 7.843, 24.993], [0.865, 0.847, 24.995], [4.971, 2.596, 24.572], [5.878, 2.447, 20.091], [0.87, 4.343, 24.994], [9.712, 0.374, 18.027], [3.678, 7.846, 24.936], [3.683, 9.679, 20.691], [10.22, 2.596, 24.57], [6.395, 8.256, 19.797], [7.784, 4.192, 21.342], [5.503, 0.109, 16.536], [6.445, 9.594, 23.174], [8.968, 6.097, 22.985], [6.981, 0.889, 17.505], [2.634, 4.1, 15.081], [5.49, 1.617, 12.494], [1.442, 0.462, 13.434], [6.707, 4.137, 19.821], [6.035, 6.203, 16.399], [9.683, 7.474, 15.695], [8.019, 0.866, 21.352], [0.946, 9.245, 16.755], [4.439, 6.018, 13.196], [6.255, 0.686, 14.868], [2.632, 9.201, 17.118], [8.784, 5.885, 15.557], [1.025, 7.442, 20.048], [0.867, 1.587, 16.17], [6.183, 8.378, 14.029], [4.936, 7.969, 21.182], [8.476, 2.537, 19.253], [6.592, 2.001, 13.814], [5.062, 6.812, 18.951], [2.043, 1.065, 15.0], [8.035, 9.508, 19.507], [10.409, 4.914, 16.239], [5.305, 8.717, 15.47], [9.047, 8.482, 16.994], [3.17, 5.538, 14.245], [4.363, 1.611, 17.25], [6.04, 3.894, 17.925], [5.074, 7.428, 17.151], [3.348, 7.632, 16.839], [3.032, 2.468, 14.54], [0.499, 6.572, 16.448], [4.34, 3.26, 17.666], [0.892, 4.241, 14.936], [6.015, 9.411, 12.639], [10.297, 8.205, 14.212]]}, "structure_after_r2SCAN": {"cell_angstrom": [10.5, 10.5, 30.0], "elements": "Si Si O O Si O O Si O Si Si Si O O O O Si Si O O O O Si O O O O O Si O Si O O O O O Si O Si O Si O O O O O O O O O Si O Si Si Si Si O Si O O O O O Si Si O O O O O O Si O O O O O O Hf O O O O O Hf O O Hf O Hf O O Hf O O O Hf Hf O Hf Hf O O Hf O O O O Hf Hf O Hf Hf Hf O O O O Hf O O O O O O O Hf O Hf Hf O O Hf O O O O Hf Hf Hf O Hf O O O Ge O O Ge O Ge O O Ge O Ge O Ge O Ge O O Ge O Ge O Ge O O O O O Ge O O O Ge O O O", "tags": "100111101110010111010010101001011010100111000111111010001110000100111010112212212112222221111121121222211212222121211112221111112122212121211122111111111111111111111111111111111111", "positions_angstrom": [[9.046, 8.494, 13.114], [10.06, 7.42, 6.101], [2.42, 7.739, 7.24], [3.852, 8.409, 9.627], [10.112, 9.282, 17.66], [0.767, 3.376, 9.391], [6.381, 3.839, 10.278], [6.4, 3.985, 6.648], [5.433, -0.028, 10.341], [1.978, 10.294, 11.98], [8.809, 0.975, 11.876], [7.18, 6.887, 5.795], [9.618, 8.591, 7.153], [3.564, 10.225, 12.23], [2.889, 2.609, 8.164], [0.818, 9.107, 9.225], [10.121, 3.3, 10.529], [7.66, 4.301, 9.425], [6.654, 5.325, 5.705], [10.17, 7.134, 10.189], [2.307, 5.9, 5.444], [6.117, 7.909, 5.064], [5.052, 4.599, 10.71], [0.992, 3.598, 6.638], [3.883, 3.936, 9.869], [8.722, 7.001, 5.235], [8.793, 7.118, 12.256], [6.251, 1.048, 8.211], [8.091, 9.01, 7.518], [4.816, 4.521, 12.292], [3.432, 8.661, 8.09], [1.805, 0.58, 10.538], [6.459, 3.458, 14.69], [0.709, 1.144, 8.085], [8.778, 3.201, 9.658], [4.889, 4.062, 7.217], [9.258, 6.14, 11.033], [2.571, 5.163, 7.918], [4.986, 8.916, 5.689], [2.133, 6.786, 10.264], [1.523, 0.053, 9.004], [1.305, 8.817, 11.735], [0.806, 8.001, 5.197], [0.138, 6.085, 6.862], [6.625, 2.439, 6.066], [7.852, 8.522, 14.237], [7.797, 0.922, 10.617], [10.017, 4.716, 11.39], [10.075, 1.94, 11.45], [8.045, 5.747, 10.04], [3.689, 7.135, 10.584], [2.778, 10.134, 8.082], [1.006, 7.97, 10.361], [1.266, 2.675, 7.972], [3.678, 4.028, 8.284], [6.469, 0.862, 6.587], [4.927, 6.15, 10.204], [5.095, 0.07, 11.916], [9.181, 9.913, 12.305], [7.447, 4.266, 7.847], [7.717, 10.283, 6.53], [4.834, 8.659, 7.296], [3.55, 8.438, 5.003], [6.799, 0.244, 9.534], [1.484, 5.181, 6.692], [7.299, 7.582, 7.28], [3.519, 4.3, 16.449], [7.68, 9.472, 9.009], [8.149, 1.756, 13.139], [5.354, 0.035, 5.662], [3.776, 7.3, 12.192], [2.321, 7.546, 5.625], [5.802, 8.81, 17.734], [10.302, 4.227, 20.976], [3.627, 4.26, 24.836], [6.072, 7.754, 24.884], [0.007, 0.519, 21.077], [6.392, 6.003, 23.072], [7.509, 0.755, 23.352], [7.584, 5.485, 19.172], [3.671, 5.999, 22.876], [10.246, 7.58, 21.246], [2.336, 7.934, 21.079], [8.926, 9.502, 22.875], [7.51, 4.254, 23.358], [8.88, 7.755, 24.833], [3.626, 0.755, 24.827], [2.261, 7.752, 23.354], [6.068, 0.75, 24.877], [7.126, 4.576, 16.152], [3.032, 0.927, 21.089], [10.368, 6.035, 19.268], [9.367, 9.471, 20.871], [0.708, 4.036, 17.521], [8.874, 0.757, 24.828], [8.957, 3.588, 16.534], [1.207, 4.337, 19.47], [10.174, 6.002, 24.461], [0.202, 8.785, 19.131], [2.261, 4.254, 23.358], [4.926, 9.5, 24.455], [6.391, 2.505, 23.07], [1.146, 9.503, 23.074], [10.114, 2.167, 17.588], [5.937, 6.621, 13.637], [6.071, 4.25, 24.887], [2.976, 9.511, 18.675], [8.92, 2.508, 22.876], [4.923, 6.001, 24.463], [2.258, 0.754, 23.356], [3.67, 2.51, 22.877], [8.934, 5.849, 20.733], [7.512, 7.752, 23.357], [3.947, 2.735, 20.8], [1.142, 6.002, 23.067], [2.281, 6.202, 19.349], [0.56, 2.386, 19.359], [3.232, 3.348, 18.984], [9.561, 2.273, 20.871], [8.878, 4.26, 24.833], [3.674, 9.5, 22.871], [1.141, 2.503, 23.066], [3.099, 10.275, 15.741], [5.491, 10.09, 20.022], [5.135, 4.616, 20.643], [2.585, 4.265, 21.204], [7.081, 0.817, 19.322], [7.671, 7.566, 21.167], [10.173, 9.502, 24.463], [3.892, 6.199, 20.598], [0.822, 7.75, 24.883], [0.817, 0.754, 24.885], [4.923, 2.503, 24.462], [5.817, 2.37, 19.998], [0.821, 4.25, 24.884], [9.639, 0.27, 17.925], [3.63, 7.753, 24.826], [3.618, 9.599, 20.583], [10.172, 2.503, 24.46], [6.324, 8.174, 19.704], [7.716, 4.107, 21.231], [5.425, 0.045, 16.45], [6.397, 9.501, 23.064], [8.92, 6.005, 22.875], [6.906, 0.822, 17.408], [2.569, 4.031, 14.985], [5.447, 1.589, 12.421], [1.379, 0.398, 13.385], [6.617, 4.075, 19.728], [5.985, 6.14, 16.325], [9.671, 7.373, 15.62], [7.971, 0.773, 21.242], [0.88, 9.139, 16.657], [4.396, 5.976, 13.165], [6.151, 0.644, 14.786], [2.567, 9.109, 17.012], [8.742, 5.809, 15.464], [0.962, 7.345, 19.937], [0.814, 1.496, 16.103], [6.141, 8.34, 13.953], [4.87, 7.887, 21.085], [8.447, 2.418, 19.151], [6.529, 1.963, 13.753], [4.991, 6.728, 18.854], [1.992, 0.999, 14.936], [7.962, 9.421, 19.403], [10.347, 4.802, 16.134], [5.246, 8.654, 15.387], [8.998, 8.35, 16.924], [3.082, 5.474, 14.147], [4.288, 1.544, 17.17], [5.968, 3.826, 17.842], [5.013, 7.36, 17.058], [3.286, 7.542, 16.744], [2.988, 2.395, 14.477], [0.478, 6.449, 16.344], [4.273, 3.198, 17.558], [0.823, 4.134, 14.824], [5.98, 9.375, 12.569], [10.258, 8.163, 14.167]]}, "run_times": ["melt and quench of 2 cells with the learned potential PET-MAD, 64 runs (180 atoms): 3,212 to 9,440 s each on 4 vCPUs (AMD EPYC, Intel Xeon).", "r²SCAN relaxation, 128 runs (180 atoms): 86 to 940 s each on 16 vCPUs (AMD EPYC, Intel Xeon).", "HSE06 single point, 4 runs (180 atoms): 495 to 1,134 s each on 16 vCPUs (AMD EPYC)."]}